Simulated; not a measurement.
{"formula": "KLi2LaSb2", "space_group": "P-3m1", "property": "relaxed structure and formation energy", "method": {"name": "r²SCAN+rVV10", "program": "dft"}, "notes": ["A learned potential took the relaxation's first steps, and DFT finished it. No distortion of lower symmetry was looked for, except any that an order of spins or orbitals brings, so the crystal may be unstable against one.", "The values with spin–orbit coupling rest on a further run, with no atom moved. All the others leave it out.", "The hull is built from a list of measured and predicted phases of these elements, in the same method. Most of those were relaxed by a learned potential and then loosely by DFT, which in a few left the potential's cell as it was.", "Our list of phases has no other structure of this formula, so none was compared.", "Without spin–orbit coupling, a narrow gap in r²SCAN+rVV10 of a compound of Sb, Te, Hg or Tl can be too wide as well as too narrow.", "With spin–orbit coupling a gap in r²SCAN+rVV10 is usually too narrow, so it needn't be nearer the real one than the gap without."], "structure": {"cell": {"a": 4.75, "c": 8.808}, "sites": [["K", "1a", 0, 0, 0], ["Li", "2d", "1/3", "2/3", 0.2519], ["La", "1b", 0, 0, 0.5], ["Sb", "2d", "1/3", "2/3", 0.7145]], "relaxed_in": "r²SCAN+rVV10", "before_relaxation": {"source": "a calculated one from the Alexandria database", "space_group": "P-3m1", "cell": {"a": 4.79, "c": 8.919}, "sites": [["K", "1a", 0, 0, 0], ["Li", "2d", "1/3", "2/3", 0.2639], ["La", "1b", 0, 0, 0.5], ["Sb", "2d", "1/3", "2/3", 0.7093]]}}, "values": {"formation_energy_eV_per_atom": -0.981, "energy_above_hull_meV_per_atom": 0, "cohesive_energy_eV_per_atom": 3.31, "band_gap_eV": 0.98, "gap_is_direct": false, "least_direct_gap_eV": 1.5, "density_g_per_cm3": 4.2, "volume_Å3_per_atom": 28.69, "magnetic_order": "none", "formation_energy_with_spin_orbit_eV_per_atom": -0.982, "band_gap_with_spin_orbit_eV": 0.79, "least_direct_gap_with_spin_orbit_eV": 1.41, "dimensions_of_bonding": 3, "is_polar": false, "nearest_neighbours_Å": {"Li–Sb": 2.76, "La–Sb": 3.33, "K–Li": 3.53}, "neighbours": {"K": "6 Li at 3.53 Å and 6 Sb at 3.72 Å", "Li": "3 Sb at 2.76 Å, 3 La at 3.51 Å and 3 K at 3.53 Å", "La": "6 Sb at 3.33 Å and 6 Li at 3.51 Å", "Sb": "3 Li at 2.76 Å, 3 La at 3.33 Å and 3 K at 3.72 Å"}, "lowest_mixture_of_other_formulas": [{"formula": "Li3LaSb2", "space_group": "P-3m1", "share_of_atoms": 0.667, "formation_energy_eV_per_atom": -1.025, "structure_is_from": "the Materials Project"}, {"formula": "K3Sb", "space_group": "P6_3/mmc", "share_of_atoms": 0.222, "formation_energy_eV_per_atom": -0.551, "structure_is_from": "the Materials Project"}, {"formula": "LaSb", "space_group": "Fm-3m", "share_of_atoms": 0.111, "formation_energy_eV_per_atom": -1.52, "structure_is_from": "the Materials Project"}], "energy_above_that_mixture_meV_per_atom": -6}, "notes_on_the_results": {"notes": ["The formation energy is relative to bcc K, bcc Li, double hcp La and rhombohedral Sb.", "No moments survive from a start with parallel spins.", "The band gap is indirect, from Γ to L. The least direct gap lies at a point near k = (0, 0.26, 0.18). Here k is in the reciprocal axes of the conventional cell."], "on_the_method": {"known_error": "On compounds with a large volume per atom in our tests, it missed measured formation enthalpies by 0.06 eV per atom and volumes by 1.7% on average. Its competing phases and elements may have used any of our builds. Put on one zero, their energies agreed within 0.13 meV per atom in nine of ten, but about one magnetic run in fifty ended in another state."}}, "run_times": {"relaxation_and_ground_state": ["The learned potential PET-MAD, first guess at the structure, which DFT may not use (6 atoms): 14 s on 4 vCPUs (AMD EPYC).", "r²SCAN+rVV10 single point, 3 runs (6 atoms): from 6 s (48 k-points) to 11 s (75 k-points, spin-polarised) on 4 vCPUs (Intel Xeon), summing to 27 s.", "r²SCAN+rVV10 relaxation (6 atoms, 75 k-points, 5 steps): 12 s on 4 vCPUs (Intel Xeon).", "r²SCAN+rVV10 single point with band energies, 4 runs (6 atoms, 75 k-points): from 8 s (bands at 24 k-points) to 11 s (bands at 69 k-points) on 4 vCPUs (Intel Xeon), summing to 39 s.", "r²SCAN+rVV10+SOC single point with band energies (6 atoms, 48 k-points, bands at 11 k-points): 11 s on 4 vCPUs (Intel Xeon).", "r²SCAN+rVV10+SOC single point with band energies (6 atoms, 48 k-points, with a search for the band edges over many further k-points): 4 s on 16 vCPUs (Intel Xeon).", "Together these used 7.9 vCPU-minutes."]}}